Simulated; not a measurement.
{"step": "Ta(NH2)F3* → Ta(NH2)F2* + F*", "face": "ε-TaN(10-11)", "about": "Part of a network of reactions for the thermal atomic layer deposition of TaN on itself. The slab was cut from the crystal at rev-vdW-DF2's lattice (a = 5.210, c = 2.913 Å), and is 9.2 Å thick, with its lowest 58% of atoms held and N outermost. In rev-vdW-DF2 it had the lowest surface energy of 12 endings with the film's own formula, of 4 low-index faces that aren't polar, each in its smallest cell. In rev-vdW-DF2's tests of this slab with Cl, CO and an adatom, a finer k-mesh than the energies' moved an energy of adsorption by up to 0.02 eV (0.7%), a wider cell (where the site was the same) by 0.006 eV (0.3%), and more held layers by 0.03 eV (1.1%), where the percentages are of those energies' mean size. Vibrations are taken on a rigid slab, so by the reduced mass the stretch of a bond to one of its N, other than H's, can be a quarter or more too low. The film is taken to be this form of the crystal, though it may grow in another, or be amorphous.", "method": "Plane-wave PAW DFT in our DFT code. rev-vdW-DF2 made the structures and vibrations, from starts that learned potentials proposed, and r²SCAN+rVV10, optB88-vdW and RPBE are single points on those structures. optB88-vdW is close kin to rev-vdW-DF2, so their agreement shows little, and RPBE has no dispersion, so it binds large fragments too weakly. A star marks what is adsorbed. Each fragment is alone in its cell on a clean face, where a film that grows is crowded and rough. Energies are electronic, with no zero-point energy unless they say so. The slab is Ta48N48, with its lowest 56 atoms held, in a cell of 1.12 nm² by 25 Å, with a dipole correction. Its k-mesh is 2×2 shifted for structures and 3×3 shifted for energies, which are extrapolated from a Gaussian smearing of 0.2 eV. Each energy had a search for lower electronic states. rev-vdW-DF2's also tested for a magnet, and the other methods have spin only where it found one. Wavenumbers are with the slab held still, so by the reduced mass the stretch of a bond to one of its atoms is too low, by up to about half where that atom is much the lighter. Reactants and products are each at their lowest found, and apart, from runs that aren't among those timed here. Atoms count as bonded within 1.22 times the sum of their covalent radii plus 0.1 Å, and hollows of different stacking aren't told apart.", "search": "The learned potential PET-MAD began 18 scans and 40 guesses with the bonds half made, and refined the lowest, which it also tried at 24 other places. Another learned potential climbed from 32 copies of the lowest tops. DFT tried 3 of the lowest paths, and a lower one may exist. Moves between sites and conformers are taken to be faster than the step. One calculator jumped between all these structures, which is the likely cause of any warning on its trajectory's energy.", "known_errors": ["Against 15 barriers of small molecules on Ru, Rh, Ir and NiAl, derived from measurements (three are those of functionals that match molecular beams, one of them RPBE), the mean absolute error was 0.41 eV (46% of the mean size) in rev-vdW-DF2, 0.50 (55%) in r²SCAN+rVV10, 0.35 (39%) in optB88-vdW and 0.16 (18%) in RPBE. On average rev-vdW-DF2 put the 7 from the gas 0.56 eV (77%) too low, the 5 splittings on the surface 0.29 eV (31%) too low and the 3 recombinations 0.28 eV (22%) too high. In rev-vdW-DF2, 29 differences between them of over 0.2 eV (0.87 on average) were 58% off, and 86% had the right sign. So rev-vdW-DF2 missed our pass mark (0.2 eV and 25%, with differences under 50% off and 85% right in sign). RPBE met it. Trends between faces are barely tested. No measured case had a halogen, a precursor or a large ligand, or was on Mo or a silicide.", "In all 26 whole reactions that were checked against tabulated enthalpies (of metal halides, carbonyls and RuO₄), all four methods put the way from the gaseous precursor to the film too far uphill, by a mean 1.6 to 1.9 eV a molecule (47% to 57% of the mean size). Their spread doesn't show this error, and how it's shared among the steps is unknown.", "A random 162 steps were searched again on PET-MAD alone, about three times as hard and from another seed. In rev-vdW-DF2 its top was over 0.1 eV lower (about 14% of a typical barrier) in 24, and that much higher in 11. Only 10 of the lower ones were converged saddles that lead to the products, and those were at most 0.5 eV lower.", "As a test of the program alone, VASP made r²SCAN+rVV10 single points on the same structures for 1099 steps of smaller fragments without spin. Its barriers differed from our DFT code's by a mean 0.004 eV (0.6% of their mean size), and by at most 0.03."], "outcome": "The top is a saddle that was converged on DFT's forces, with a negative curvature along its mode. DFT relaxations from its two sides gave the structures before and after it. Those could stop at 0.05 eV/Å, so either may be a shelf and no true minimum.", "top_above_the_reactants_eV": {"rev-vdW-DF2": 0.63, "r²SCAN+rVV10": 0.8, "optB88-vdW": 0.62, "RPBE": 0.35, "range": "0.45 eV, 75% of their mean size (0.18 eV without RPBE)"}, "reaction_energy_eV": {"rev-vdW-DF2": -0.54, "r²SCAN+rVV10": -0.52, "optB88-vdW": -0.51, "RPBE": -0.58, "range": "0.07 eV, 13% of their mean size (0.03 eV without RPBE)", "signs": "agree"}, "rates": {"about": "By transition-state theory, at kT/h over the highest in free energy of the top and the two sides, with no tunnelling, diffusion or count of equivalent paths. Where two fragments meet, a constant is per site, and is to be multiplied by both coverages. The adsorbate's atoms vibrate harmonically on a rigid slab, with imaginary modes and those under 50 cm⁻¹ raised to that, which understates the entropy of what is loosely bound.", "°C": [200, 300, 400], "forward": {"rev-vdW-DF2_zero_point_change_to_the_top_eV": -0.03, "rev-vdW-DF2_prefactor_over_the_top_at_300_°C_per_s": "3.2e+13", "log10_rate_constant_per_s": {"rev-vdW-DF2": [7.0, 8.2, 9.0], "r²SCAN+rVV10": [5.2, 6.7, 7.7], "optB88-vdW": [7.1, 8.3, 9.1], "RPBE": [10.0, 10.6, 11.1], "range": [4.8, 3.9, 3.4], "range_without_RPBE": [1.9, 1.6, 1.4]}}, "backward": {"rev-vdW-DF2_zero_point_change_to_the_top_eV": -0.01, "rev-vdW-DF2_prefactor_over_the_top_at_300_°C_per_s": "1.2e+13", "log10_rate_constant_per_s": {"rev-vdW-DF2": [0.7, 2.9, 4.4], "r²SCAN+rVV10": [-1.0, 1.5, 3.2], "optB88-vdW": [1.2, 3.3, 4.7], "RPBE": [3.2, 5.0, 6.2], "range": [4.2, 3.5, 3.0], "range_without_RPBE": [2.2, 1.8, 1.5]}}}, "in_rev-vdW-DF2": {"apart": {"Ta(NH2)F3*": "Ta to 1 N and 4 Ta; F to 1 Ta (×2); N to 1 Ta", "Ta(NH2)F2*": "Ta to 2 N and 4 Ta; F to 1 Ta; N to 1 Ta", "F*": "F to 1 Ta"}, "along_the_path": {"before": {"eV_against_the_top_on_the_structures_mesh": -0.51, "parting_Ta1–F4_Å": 2.08, "bonded": "Ta to 1 N and 4 Ta; F to 1 Ta (×2); N to 1 Ta"}, "top": {"eV_against_the_top_on_the_structures_mesh": 0.0, "parting_Ta1–F4_Å": 3.03, "bonded": "Ta to 1 N and 4 Ta; F to 1 Ta; N to 1 Ta"}, "after": {"eV_against_the_top_on_the_structures_mesh": -0.14, "parting_Ta1–F4_Å": 3.81, "bonded": "Ta to 1 N and 3 Ta; F to 1 Ta; N to 1 Ta"}}, "at_the_top": {"bonds_to_the_slab_Å": {"Ta1–N(s)": [2.18], "Ta1–Ta(s)": [2.81, 3.14, 3.19, 3.39], "F4–Ta(s)": [1.92], "N5–Ta(s)": [2.16]}, "own_bonds_Å": {"Ta1–F2": 1.9, "Ta1–F3": 1.91, "Ta1–N5": 2.17, "N5–H6": 1.03, "N5–H7": 1.03}, "bader_charge_e": -0.63, "bader_charges_e": {"Ta1": 1.9, "F2": -0.66, "F3": -0.67, "F4": -0.69, "N5": -1.28, "H6": 0.38, "H7": 0.38}, "work_function_eV": {"clean": 4.28, "with_it": 4.42}, "d_band_centre_of_the_bonded_atoms_when_clean_eV": 0.9, "largest_move_of_a_slab_atom_Å": 0.25, "wavenumbers_cm-1": "60i 50 74 88 107 129 150 167 187 207 419 484 549 591 605 616 775 814 1491 3311 3401", "structure_Å": "Ta1 0.00 0.00 1.38; F2 -1.61 -0.40 2.29; F3 1.58 0.41 2.37; F4 -0.91 -2.89 1.40; N5 -0.51 2.10 1.65; H6 0.17 2.62 2.21; H7 -1.43 2.15 2.11; Ta(s) 0.83 0.09 -1.31; Ta(s) -2.57 0.06 -0.84; Ta(s) -0.40 2.58 -0.45; Ta(s) -0.49 -2.51 -0.44; N(s) 1.17 -1.40 0.18"}}, "run_times": ["a search for a fragment's poses with the learned potential PET-MAD (103 atoms): 892 s on 16 vCPUs (AMD EPYC).", "a search for a step's saddles with the learned potential PET-MAD (103 atoms): 1,090 s on 16 vCPUs (Intel Xeon).", "rev-vdW-DF2 search for a saddle and its ends in our DFT code, with the learned potential PET-MAD choosing the steps, 3 runs (103 atoms): 1,016 to 4,522 s each on 16 vCPUs (AMD EPYC, Intel Xeon).", "rev-vdW-DF2 relaxation of a slab in our DFT code (96 atoms): 72 s on 16 vCPUs (AMD EPYC).", "rev-vdW-DF2 single point on a slab in our DFT code, with a search for lower electronic states, 3 runs (96 to 103 atoms): 51 to 1,082 s each on 16 vCPUs (Intel Xeon).", "r²SCAN+rVV10 single point on a slab in our DFT code, with a search for lower electronic states, 2 runs (96 to 103 atoms): 514 to 637 s each on 16 vCPUs (Intel Xeon).", "optB88-vdW single point on a slab in our DFT code, with a search for lower electronic states, 2 runs (96 to 103 atoms): 78 to 117 s each on 16 vCPUs (AMD EPYC).", "RPBE single point on a slab in our DFT code, with a search for lower electronic states, 2 runs (96 to 103 atoms): 153 to 162 s each on 16 vCPUs (Intel Xeon).", "searches for saddles and their ends with a learned potential, and not DFT (103 atoms): 10 s on one shared H100.", "rev-vdW-DF2 force constants of an adsorbate by finite differences in our DFT code, 2 runs (103 atoms): 621 to 954 s each on 16 vCPUs (AMD EPYC)."]}